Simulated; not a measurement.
{"material": "amorphous Al₆₄Si₃₆ oxynitride with 47% N", "family": "silicate glasses and oxynitrides", "design": {"base": "Al", "second": "Si", "second_percent": 36, "third": null, "third_percent": 0, "fourth": null, "fourth_percent": 0, "nitrogen": 47}, "nominal_atomic_percent": {"Al": 27.11, "N": 27.09, "O": 30.55, "Si": 15.25}, "method": "One cell of this glass, which learned potentials quenched from the melt and DFT then relaxed. One cell's values scatter about the glass's. Springs kept the hot anions from pairing. So fast a quench leaves more disorder than a real glass has, and the composition may really crystallise or unmix. VASP then calculated the cells in r²SCAN+rVV10 at one k-point, without spin. A cell counts as relaxed if no force is over 0.15 eV/Å. A learned potential proposes how the ions follow a strain or a field, and directions in which it slides are pinned. That can leave one cell's modulus a fifth too high. The moduli are Voigt's averages, an upper bound. Neighbours are counted within 1.32 times the cation's usual distance to its three nearest anions, and their means are over the cations. The mean bond length averages each kind of bond's median. The formation energy is from the elements' crystals and molecules, whose runs had their own cutoff and k-meshes, with no correction. The electrons' responses are plain r²SCAN's. The spectrum is of independent electrons on a finer mesh, with the empty bands raised by HSE06's shift. Tauc's line is fitted where α is 30,000 to 200,000 per cm, and no gap is given where it ends well below the cells' lowest transitions. The index is at 633 nm, from ε∞ in a finite field, with that spectrum's dispersion.", "check_against_measurements": {"summary": "Against measurements on dense films and bulk glasses of oxides and oxynitrides, this method's mean error, and its root-mean-square error in a change, were: density 1% low and 5% (45 cases); Young's modulus 18% low and 21% (29 cases); index 1% high and 3% (34 cases); dielectric constant κ 3% low and 37% (76 cases); Tauc gap 13% low and 23% (31 cases, and 1 with no value). Over amorphous materials of all sorts, they were 1% high and 2% for 50 bond lengths, and 1% high and 13% for 53 coordination numbers. No formation energy or thermal conductivity was compared.", "properties": {"density": {"bar": "met", "least_change_taken_as_resolved": "12%"}, "Young's modulus": {"bar": "missed, with an error in a change of 21% (23% among films), against a bar of 11% and 64% for predicting no change", "least_change_taken_as_resolved": "26%"}, "refractive index": {"bar": "missed, with an error in a change of 4.1% among films, against a bar of 3.5% and 19% for predicting no change", "least_change_taken_as_resolved": "7%"}, "dielectric constant κ": {"bar": "missed, with an error in a change of 37% (45% among films), against a bar of 15% and 90% for predicting no change", "least_change_taken_as_resolved": "45%"}, "Tauc gap": {"bar": "missed, with an error in a change of 23%, against a bar of 9% and 39% for predicting no change", "least_change_taken_as_resolved": "26%"}, "mean bond length": {"bar": "missed, with an error in a change of 2.7% among films, against a bar of 2% and 22% for predicting no change", "least_change_taken_as_resolved": "4%"}, "mean coordination number": {"bar": "missed, with an error in a change of 13% (15% among films), against a bar of 10% and 69% for predicting no change", "least_change_taken_as_resolved": "17%"}}}, "atoms_in_the_cell": {"Al": 26, "N": 26, "O": 30, "Si": 15}, "density_g_per_cm3": 3.089, "youngs_modulus_gpa": 189.143, "mean_coordination": 4.195, "mean_bond_length_angstrom": 1.804, "formation_energy_ev_per_atom": -2.174, "static_dielectric_constant": 8.66, "refractive_index": 1.852, "tauc_gap_ev": 4.867, "bulk_modulus_gpa": 140.014, "shear_modulus_gpa": 74.182, "electronic_dielectric_constant": 3.352, "hse06_gap_between_levels_at_gamma_ev": 4.397, "failures": [], "structure_from_the_learned_potential": {"cubic_cell_side_angstrom": 10.2, "positions_angstrom": {"Al": [[6.616, 3.597, 5.043], [9.373, 7.841, 6.16], [8.259, 9.245, 3.725], [3.546, 6.79, 1.455], [0.663, 10.131, 4.327], [8.257, 5.166, 10.189], [3.813, 5.808, 8.761], [8.438, 1.37, 6.25], [7.294, 6.835, 7.56], [2.553, 3.83, 1.597], [3.574, 0.556, 3.724], [2.985, 7.875, 3.803], [6.404, 3.863, 8.038], [3.585, 0.468, 7.969], [8.701, 9.711, 8.643], [1.15, 6.113, 9.83], [4.706, 5.164, 3.585], [1.676, 5.878, 6.899], [3.865, 2.894, 6.003], [9.17, 4.541, 5.435], [9.038, 7.81, 0.88], [6.037, 0.855, 4.726], [0.877, 1.44, 7.104], [5.147, 2.383, 2.228], [5.624, 8.355, 2.888], [9.674, 0.189, 1.217]], "N": [[6.114, 1.508, 0.954], [0.218, 1.449, 5.337], [6.388, 5.164, 4.262], [3.306, 7.02, 7.411], [2.089, 4.992, 8.553], [4.435, 6.895, 3.032], [3.403, 4.31, 4.803], [1.941, 7.836, 9.58], [7.988, 0.816, 4.39], [9.033, 3.483, 3.782], [6.87, 0.079, 9.164], [3.399, 1.614, 2.25], [2.856, 2.21, 7.463], [4.732, 6.293, 0.175], [8.395, 6.238, 5.856], [7.017, 7.992, 4.012], [3.918, 0.427, 9.802], [4.438, 4.125, 1.874], [1.76, 6.496, 3.929], [4.859, 9.401, 7.326], [0.687, 7.405, 7.082], [7.974, 8.622, 7.287], [0.484, 8.028, 1.775], [2.293, 2.78, 0.098], [1.972, 5.712, 1.276], [5.662, 8.785, 1.05]], "O": [[2.246, 9.613, 3.954], [6.822, 4.369, 0.696], [5.89, 6.926, 6.325], [9.621, 6.343, 9.938], [8.473, 9.261, 1.988], [0.806, 4.741, 5.667], [0.497, 2.847, 8.11], [2.982, 8.457, 1.776], [7.488, 6.86, 0.699], [4.903, 4.277, 9.037], [5.524, 3.494, 6.515], [6.178, 7.579, 8.741], [2.006, 9.832, 7.572], [9.414, 4.043, 0.936], [6.714, 0.789, 6.508], [5.194, 9.986, 3.543], [9.426, 0.681, 7.573], [9.671, 5.838, 2.757], [7.325, 2.668, 8.804], [7.477, 5.271, 8.423], [9.741, 8.815, 4.695], [1.441, 0.177, 0.731], [3.876, 8.268, 5.195], [5.936, 2.47, 3.86], [9.56, 9.13, 9.976], [4.172, 1.324, 5.214], [8.083, 3.229, 6.123], [8.855, 1.413, 0.327], [1.265, 3.913, 3.001], [10.192, 0.912, 2.857]], "Si": [[9.34, 1.821, 3.985], [4.52, 7.915, 6.57], [2.83, 1.25, 0.666], [1.913, 8.203, 7.925], [6.06, 7.456, 0.123], [6.494, 9.691, 7.562], [1.691, 8.722, 0.803], [0.918, 6.572, 2.459], [9.745, 4.233, 2.463], [6.955, 6.588, 4.9], [5.5, 0.065, 0.227], [7.363, 1.626, 10.002], [1.887, 4.834, 4.348], [1.965, 3.222, 8.67], [5.288, 4.664, 0.481]]}}, "structure_relaxed_by_dft": {"cubic_cell_side_angstrom": 10.188, "positions_angstrom": {"Al": [[6.601, 3.591, 5.044], [9.36, 7.837, 6.15], [8.245, 9.239, 3.722], [3.548, 6.795, 1.44], [0.667, 10.116, 4.323], [8.256, 5.153, 10.169], [3.812, 5.785, 8.736], [8.427, 1.365, 6.243], [7.297, 6.826, 7.549], [2.545, 3.826, 1.596], [3.566, 0.554, 3.728], [2.986, 7.867, 3.794], [6.399, 3.856, 8.023], [3.585, 0.473, 7.95], [8.689, 9.702, 8.633], [1.158, 6.109, 9.815], [4.704, 5.161, 3.579], [1.666, 5.869, 6.897], [3.851, 2.892, 5.999], [9.153, 4.534, 5.427], [9.02, 7.798, 0.89], [6.03, 0.854, 4.724], [0.868, 1.442, 7.094], [5.141, 2.379, 2.231], [5.619, 8.346, 2.886], [9.667, 0.187, 1.215]], "N": [[6.111, 1.505, 0.959], [0.218, 1.448, 5.327], [6.387, 5.157, 4.253], [3.298, 7.005, 7.4], [2.088, 4.982, 8.543], [4.435, 6.886, 3.017], [3.403, 4.308, 4.799], [1.95, 7.835, 9.566], [7.973, 0.814, 4.39], [9.02, 3.477, 3.774], [6.861, 0.083, 9.156], [3.397, 1.611, 2.247], [2.841, 2.21, 7.459], [4.726, 6.283, 0.156], [8.387, 6.232, 5.856], [7.005, 7.988, 4.018], [3.913, 0.434, 9.788], [4.432, 4.122, 1.877], [1.757, 6.488, 3.924], [4.852, 9.38, 7.326], [0.683, 7.4, 7.068], [7.964, 8.622, 7.262], [0.484, 8.02, 1.769], [2.28, 2.776, 0.102], [1.977, 5.708, 1.274], [5.65, 8.772, 1.049]], "O": [[2.246, 9.597, 3.953], [6.818, 4.365, 0.689], [5.885, 6.911, 6.324], [9.617, 6.335, 9.926], [8.461, 9.249, 1.986], [0.802, 4.735, 5.664], [0.482, 2.854, 8.097], [2.969, 8.448, 1.782], [7.479, 6.838, 0.719], [4.894, 4.259, 9.024], [5.51, 3.488, 6.51], [6.208, 7.584, 8.74], [2.003, 9.824, 7.555], [9.404, 4.031, 0.927], [6.698, 0.786, 6.501], [5.186, 9.977, 3.534], [9.415, 0.682, 7.566], [9.652, 5.834, 2.745], [7.313, 2.657, 8.785], [7.475, 5.261, 8.412], [9.728, 8.805, 4.685], [1.433, 0.182, 0.728], [3.885, 8.254, 5.181], [5.93, 2.468, 3.856], [9.547, 9.111, 9.963], [4.163, 1.323, 5.215], [8.071, 3.22, 6.111], [8.853, 1.414, 0.325], [1.264, 3.915, 2.996], [10.178, 0.906, 2.851]], "Si": [[9.324, 1.817, 3.979], [4.512, 7.9, 6.563], [2.824, 1.251, 0.67], [1.909, 8.194, 7.91], [6.056, 7.444, 0.129], [6.487, 9.671, 7.552], [1.686, 8.716, 0.796], [0.917, 6.563, 2.454], [9.726, 4.224, 2.459], [6.95, 6.579, 4.894], [5.492, 0.064, 0.227], [7.359, 1.631, 9.995], [1.886, 4.83, 4.347], [1.952, 3.218, 8.666], [5.281, 4.655, 0.483]]}}, "run_times": ["melt and quench on the learned potential PET-MAD-S 1.6 (with VASP's single points, to correct its pressure), 6 runs (97 to 99 atoms): 4,805 to 7,198 s each on 4 vCPUs (AMD EPYC).", "r²SCAN+rVV10 relaxation in VASP, 6 runs (97 to 99 atoms): 236 to 407 s each on 16 vCPUs (AMD EPYC, Intel Xeon).", "r²SCAN response to a field in VASP, 4 runs (97 to 99 atoms): 511 to 791 s each on 16 vCPUs (AMD EPYC, Intel Xeon).", "r²SCAN+rVV10 force constants in VASP, 4 runs (97 to 99 atoms): 330 to 477 s each on 16 vCPUs (AMD EPYC, Intel Xeon).", "r²SCAN+rVV10 elastic constants in VASP, 6 runs (97 to 99 atoms): 501 to 1,346 s each on 16 vCPUs (AMD EPYC, Intel Xeon).", "HSE06 levels in VASP, 4 runs (97 to 99 atoms): 76 to 128 s each on 16 vCPUs (AMD EPYC).", "r²SCAN optical spectrum in VASP, 4 runs (97 to 99 atoms): 326 to 421 s each on 16 vCPUs (AMD EPYC)."]}